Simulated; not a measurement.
{"formula": "Hf2CoRu5B2", "space_group": "P4/mbm", "property": "magnetic ground state among collinear orders", "method": {"name": "r²SCAN", "program": "dft", "known_error": "On metals of V to Ni other than oxides and halides in our tests, it told rightly whether a magnet has a net moment or is an antiferromagnet in 82 of 96, made strong magnets' net moments 14% too large on average, and gave moments to 13 of 22 that have no magnetic order. Its competing phases and elements may have used any of our builds. Put on one zero, their energies agreed within 0.13 meV per atom in nine of ten, but about one magnetic run in fifty ended in another state."}, "notes": ["The moments are spins alone, and a site's is that within a sphere whose radius is about 0.4 of its atom's shortest bond.", "A label such as Ru1 counts that element's sites, in the structure's order.", "The values with spin–orbit coupling rest on a further run, with no atom moved and the spins started along c. All the others leave it out.", "The polarisation is averaged over about 0.1 eV.", "Moments that are too large can reverse the polarisation's sign, as they do in iron.", "In our tests r²SCAN made most magnetic metals' net moments too large, a few by over half. A weak moment can be several times too large, and even a large one may not be real."], "caution": "Some of these results are doubtful; see the notes after them.", "values": {"magnetic_order": "ferromagnetic", "kind_of_order_is_decided_in_this_method": true, "net_moment_μB_per_formula_unit": 3.13, "magnetisation_T": 0.28, "site_moments_μB": {"Hf": -0.04, "Co": 2.24, "Ru1": 0.05, "Ru2": 0.25}, "spin_polarisation_at_fermi_level_percent": 8, "with_spin_orbit": {"sizes_of_spin_moments_μB": {"Co": 2.24, "Ru": {"from": 0.05, "to": 0.25}}, "net_spin_moment_μB_per_formula_unit": 3.16}, "without_it_on_the_same_k_points": {"sizes_of_spin_moments_μB": {"Co": 2.25, "Ru": {"from": 0.05, "to": 0.25}}, "net_spin_moment_μB_per_formula_unit": 3.17}, "list_of_orders": [{"order": "parallel spins", "energy_meV_per_magnetic_atom": 0}, {"order": "spins opposed in none of the Co–Co pairs at 3.05 Å and half at 6.54 Å", "energy_meV_per_magnetic_atom": 7.2}, {"order": "spins opposed in all of the Co–Co pairs at 3.05 Å and all at 6.54 Å", "energy_meV_per_magnetic_atom": 16.0}, {"order": "spins opposed in none of the Co–Co pairs at 3.05 Å and all at 6.54 Å", "energy_meV_per_magnetic_atom": 18.5}]}, "structure": {"cell": {"a": 9.243, "c": 3.051}, "sites": [["Hf", "4g", 0.1756, 0.6756, 0], ["Co", "2a", 0, 0, 0], ["Ru", "2c", 0, 0.5, 0.5], ["Ru", "8j", 0.0713, 0.2133, 0.5], ["B", "4g", 0.3753, 0.8753, 0]], "relaxed_in": "r²SCAN", "starting_structure": "a calculated one from the Alexandria database"}, "ground_state": {"method": "r²SCAN", "program": "dft", "energy_above_hull_meV_per_atom": 0}, "notes_on_the_results": {"notes": ["By their coarse meshes of k-points, the list's energies can be several meV off.", "This is the lowest state found from ten collinear starts. The list's distances and energies, per Co, are from rougher runs with fewer k-points, on the structure relaxed from parallel spins. With the full k-points, and relaxed only where that promised a gain, the best other state lies 9.1 meV per Co higher. The list leaves out further states, from +35 up."]}}